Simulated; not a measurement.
{"formula": "Ba3CeScS6", "space_group": "R-3c", "property": "Bader charges", "method": {"name": "r²SCAN+rVV10, with Bader's analysis of the density", "program": "our DFT code", "known_error": "In our tests on over 100 crystals, our DFT code's and VASP's mean charges of an element differed by 0.01 e in the median, and by about 0.3 e at most, in perchlorates, where our DFT code's match a calculation with all the electrons."}, "notes": ["A Bader charge is not an oxidation state: in a salt it's usually smaller, and in an alloy it also counts how the atoms share the space.", "Our own script averages the atoms' charges, and gives any maximum of the density on a bond between two like atoms of a non-metal or metalloid to those atoms.", "The remaining notes are on the crystal's structure and ground state.", "r²SCAN leaves the 4f electron of trivalent Ce at the Fermi level, which can make an insulator a metal. A partly filled 4f shell has several states in r²SCAN, and a calculation can end in one that is up to 0.1 eV per atom above the lowest.", "Beside the open 4f shell of trivalent Ce, Eu or Yb, the gap in r²SCAN+rVV10 usually opens at the 4f levels, and was 4 to 8 times too narrow in our tests on five oxides.", "r²SCAN+rVV10 can choose the wrong magnetic order, or give one to a crystal that really has none."], "values": {"mean_charges_e": {"Ba": 1.49, "Ce": 1.83, "Sc": 1.85, "S": -1.36}, "mean_basin_volumes_Å3": {"Ba": 26.5, "Ce": 21.4, "Sc": 10.0, "S": 31.0}}, "structure": {"cell": {"a": 12.092, "c": 14.082}, "sites": [["Ba", "18e", 0.3754, 0, 0.25], ["Ce", "6a", 0, 0, 0.25], ["Sc", "6b", 0, 0, 0], ["S", "36f", 0.0242, 0.1821, 0.3885]], "relaxed_in": "r²SCAN+rVV10", "starting_structure": "a guess, made by putting other elements into another crystal's structure, and relaxing or resizing it with learned potentials"}, "ground_state": {"method": "r²SCAN+rVV10", "program": "our DFT code", "energy_above_hull_meV_per_atom": 0, "magnetic_order": "antiferromagnetic"}, "run_times": {"this_property": ["Our DFT code, r²SCAN+rVV10 single point with Bader charges (44 atoms, 40 k-points, spin-polarised): 20 min on 16 vCPUs (Intel Xeon)."]}}